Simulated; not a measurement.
{"reaction": "Ge(allyl)2 → Ge(allyl) + allyl", "what": "Loss of allyl from bis(allyl)germanium as a radical, in the gas", "ligands": {"allyl": "allyl"}, "about": "Each species is calculated as one uncharged molecule in vacuum, in its lowest form found, whatever its form in a real solid, liquid or vapour. Molecules are chosen to fill series, and some have never been made.", "series": ["Loss of allyl from M(allyl)2 as a radical, in the gas", "Loss of X from GeX2 as a radical, in the gas"], "method": {"program": "The DFT code, in Gaussian basis sets, with all electrons and scalar relativity (X2C).", "structures": "Shapes, conformers and spins were searched with the learned potential OrbMol-v2. The lowest few of each spin were then relaxed in PBE0-D3(BJ), which also gave the harmonic vibrations. That used x2c-TZVPPall on C and H, and the energies' basis on other atoms.", "energies": "Single points on those structures, each with a search for lower electronic states, in x2c-TZVPPall (quadruple zeta from K on) with added diffuse functions, and with no counterpoise correction. Open shells are unrestricted, and so is a singlet where that lowers it. Each species has the spin that is lowest in ωB97M-V, which is the main method. ωB97M(2) is a double hybrid.", "CCSD(T)": "On restricted Hartree–Fock orbitals, in x2c-TZVPPall, plus MP2's change on going to x2c-QZVPPall with added diffuse functions. Hf to Hg instead have cc-pwCVTZ-PP and cc-pwCVQZ-PP, with core potentials. The valence is correlated, with any shells just under it, and the rest is frozen. It isn't extrapolated to a complete basis. Where CCSD(T)'s reference wasn't Hartree–Fock's lowest determinant, both runs of MP2 kept that reference, by maximum overlap. ", "thermal_terms": "An ideal gas at 1 bar, of rigid rotors with PBE0-D3(BJ)'s unscaled harmonic vibrations. The entropy of modes under about 100 cm⁻¹ is damped by Grimme's formula. Only one conformer counts, so entropies and free energies of floppy molecules are rough. All the methods share these terms, and the spin–orbit shift.", "charges_and_bond_orders": "Intrinsic charges and spin populations come from the DFT code's own form of intrinsic atomic orbitals, and bond orders are Wiberg–Mayer indices in similar orbitals.", "spin_orbit_coupling": "Only degenerate radicals' first-order lowering is counted, from their PBE0 orbitals, or for a free atom from the DFT code's built-in PBE atom."}, "check_against_measurements": "This reaction counts as unchecked, as the check had too few cases like it. On 36 measured main-group bond enthalpies (nearly all to H, halogens or alkyls, and none of them to Ga or In), ωB97M-V is off by a mean of 10 kJ/mol (3.1%), and passes the marks that were set beforehand.", "check_of_the_search": "Of 139 random reactions that were searched again, with 2.5 times the effort and other random starts, 0 of 263 species and 2 of 32 saddles came out over 4 kJ/mol lower. The largest fall in a barrier was 41 kJ/mol (13%). The reaction enthalpies moved by a mean of 0.1 kJ/mol (0.04%). That leaves out 1 whose repeat hadn't ended.", "doubts": ["Some of these results are doubtful; see the notes after them."], "products_less_reactants": {"enthalpy_at_298_K_kJ_per_mol": {"ωB97M-V": 201.0, "PBE0-D3(BJ)": 191.8, "r²SCAN-D4": 176.3, "ωB97M(2)": 210.6, "CCSD(T)": 203.7}, "agreement": "The 5 values agree on its sign. They span 34 kJ/mol, or 17% of ωB97M-V's.", "its_parts_kJ_per_mol": {"ωB97M-V electronic energy": 212.9, "spin–orbit shift": 0.0, "PBE0-D3(BJ) zero-point energy": -13.7, "heating to 298 K": 1.8}, "PBE0-D3(BJ)_entropy_at_298_K_J_per_mol_K": 175, "ωB97M-V_Gibbs_energy_at_1_bar_kJ_per_mol": {"298 K": 149, "500 K": 112, "700 K": 76}, "D3(BJ)_dispersion's_part_of_PBE0's_value_kJ_per_mol": 13.4}, "the_broken_bond_in_PBE0-D3(BJ)": {"ligand": "allyl", "binds": "by 1 of its 3 possible donor atoms", "distances_Å": {"Ge–C": [2.054, 2.974, 3.971]}, "sum_of_those_bonds'_orders": 0.9, "relaxed_force_constant_N_per_m": 163, "ligand's_intrinsic_charge_e": -0.28, "ligand's_Bader_charge_e": -0.42, "electronic_energy_to_part_the_unrelaxed_fragments_kJ_per_mol": 266, "their_relaxation_afterwards_kJ_per_mol": {"the rest": -1, "the ligand": -61}}, "ceilings_on_the_rate": {"method": "A rough ceiling, as no path was searched: the equilibrium constant, times the rate at which the two products would rejoin if every collision of hard spheres 5 Å across did so, and at most kT/h. A barrier to rejoining, a change of spin or the need to line up makes the real rate lower, perhaps by powers of ten. It's the forward rate alone, in the high-pressure limit, so a small molecule at a reactor's pressure can be far slower, and a surface far faster. The rates aren't checked against measurements, and an error of 10 kJ/mol changes one 8-fold at 300 °C. The methods share their entropies, whose error can be tenfold too, and isn't in the spread.", "200 °C": {"log10_of_the_rate_per_s": {"ωB97M-V": -3.1, "PBE0-D3(BJ)": -2.1, "r²SCAN-D4": -0.3, "ωB97M(2)": -4.1, "CCSD(T)": -3.4}, "spread_across_methods_in_powers_of_ten": 3.8, "in_ωB97M-V": {"set_by": "the products' parting", "ΔH_kJ_per_mol": 200, "log10_of_the_prefactor_of_exp(−ΔH/RT)_per_s": 19.0}}, "300 °C": {"log10_of_the_rate_per_s": {"ωB97M-V": 0.8, "PBE0-D3(BJ)": 1.6, "r²SCAN-D4": 3.0, "ωB97M(2)": -0.1, "CCSD(T)": 0.5}, "spread_across_methods_in_powers_of_ten": 3.1, "in_ωB97M-V": {"set_by": "the products' parting", "ΔH_kJ_per_mol": 199, "log10_of_the_prefactor_of_exp(−ΔH/RT)_per_s": 18.9}}, "400 °C": {"log10_of_the_rate_per_s": {"ωB97M-V": 3.5, "PBE0-D3(BJ)": 4.2, "r²SCAN-D4": 5.4, "ωB97M(2)": 2.8, "CCSD(T)": 3.3}, "spread_across_methods_in_powers_of_ten": 2.7, "in_ωB97M-V": {"set_by": "the products' parting", "ΔH_kJ_per_mol": 198, "log10_of_the_prefactor_of_exp(−ΔH/RT)_per_s": 18.9}}}, "species": [{"species": "Ge(allyl)2", "name": "bis(allyl)germanium", "formula": "C6H10Ge", "spin": "singlet", "spins_tried": ["singlet", "triplet"], "starts_relaxed": {"by the learned potential": 62, "by DFT, until clearly higher": 5}, "in_PBE0-D3(BJ)": {"bonds_to_the_centre": [{"ligand": "allyl", "count": 1, "binds": "by 1 of its 3 possible donor atoms", "distances_Å": {"Ge–C": [2.054, 2.974, 3.971]}, "sum_of_those_bonds'_orders": 0.9, "relaxed_force_constant_N_per_m": 163, "ligand's_intrinsic_charge_e": -0.28}, {"ligand": "allyl", "count": 1, "binds": "by 3 of its 3 possible donor atoms", "distances_Å": {"Ge–C": [2.175, 2.192, 2.195]}, "sum_of_those_bonds'_orders": 1.62, "ligand's_intrinsic_charge_e": -0.14}], "angles_degrees": {"allyl–Ge–allyl": [99]}, "centre's_charge_e": {"intrinsic": 0.42, "Bader": 0.79}, "dipole_moment_D": 0.66, "highest_filled_level_eV": -6.04, "orbital_gap_eV": 5.53, "zero_point_energy_kJ_per_mol": 369.5, "entropy_at_298_K_J_per_mol_K": 387, "strongest_harmonic_infrared_bands_[cm⁻¹,km/mol]": [[801, 28], [863, 23], [911, 46], [932, 44], [1696, 51]], "atoms_Å": "Ge 0.000 0.000 0.000; C 1.214 -1.504 -0.694; C 2.556 -1.052 -1.100; C 3.037 -1.032 -2.342; H 0.695 -2.027 -1.501; H 1.272 -2.178 0.165; H 3.190 -0.669 -0.302; H 2.463 -1.419 -3.178; H 4.025 -0.648 -2.559; C -1.198 0.504 -1.768; C 0.123 0.939 -1.976; C 0.768 1.757 -1.026; H -1.601 -0.275 -2.403; H -1.930 1.176 -1.335; H 0.759 0.362 -2.639; H 0.217 2.547 -0.529; H 1.835 1.913 -1.121"}}, {"species": "Ge(allyl)", "name": "(allyl)germanium", "formula": "C3H5Ge", "spin": "doublet", "⟨S²⟩_in_ωB97M-V": 0.753, "spins_tried": ["doublet", "quartet"], "starts_relaxed": {"by the learned potential": 50, "by DFT, until clearly higher": 2}, "in_PBE0-D3(BJ)": {"bonds_to_the_centre": [{"ligand": "allyl", "count": 1, "binds": "by 3 of its 3 possible donor atoms", "distances_Å": {"Ge–C": [2.18, 2.198, 2.198]}, "sum_of_those_bonds'_orders": 1.75, "ligand's_intrinsic_charge_e": -0.15}], "centre's_charge_e": {"intrinsic": 0.16, "Bader": 0.42}, "centre's_intrinsic_spin_population": 0.88, "dipole_moment_D": 1.04, "highest_filled_level_eV": -4.75, "orbital_gap_eV": 2.91, "zero_point_energy_kJ_per_mol": 182.0, "entropy_at_298_K_J_per_mol_K": 305, "strongest_harmonic_infrared_bands_[cm⁻¹,km/mol]": [[776, 22], [839, 31], [888, 32], [1234, 16], [1523, 18]], "atoms_Å": "Ge 0.000 0.000 0.000; C 2.023 0.631 -0.585; C 1.148 0.775 -1.684; C -0.012 1.567 -1.542; H 2.822 -0.097 -0.635; H 2.199 1.480 0.066; H 1.191 0.046 -2.487; H 0.036 2.475 -0.951; H -0.763 1.552 -2.321"}}, {"species": "allyl", "name": "allyl radical", "formula": "C3H5", "smiles": "[CH2]C=C", "spin": "doublet", "⟨S²⟩_in_ωB97M-V": 0.783}], "notes_on_the_results": {"doubts": ["The DFT code warned of allyl in CCSD(T) (reference not lowest), so that method's value is less sure."]}, "run_times": ["search over shapes, conformers and spins, with the learned potential OrbMol-v2, 3 runs (8 to 17 atoms): 24 to 217 s each on 4 vCPUs (AMD EPYC).", "PBE0-D3(BJ) relaxations and vibrations, in the DFT code (17 atoms): 247 s on 8 vCPUs (AMD EPYC).", "single points in four functionals, with PBE0's charges and bond orders, in the DFT code (17 atoms): 98 s on 8 vCPUs (AMD EPYC).", "PBE0-D3(BJ) relaxations and vibrations, in the DFT code, 2 runs (8 to 9 atoms): 36 to 107 s each on 4 vCPUs (AMD EPYC).", "single points in four functionals, with PBE0's charges and bond orders, in the DFT code, 2 runs (8 to 9 atoms): 14 to 48 s each on 4 vCPUs (AMD EPYC).", "CCSD(T) in a triple-zeta basis, and MP2 in a quadruple-zeta one, in the DFT code (17 atoms): 227 s on 16 vCPUs (AMD EPYC).", "CCSD(T) in a triple-zeta basis, and MP2 in a quadruple-zeta one, in the DFT code, 3 runs (8 to 9 atoms): 27 to 94 s each on 8 vCPUs (AMD EPYC).", "PBE0-D3(BJ) single points of the two unrelaxed fragments, in the DFT code (9 atoms): 5 s on 4 vCPUs (AMD EPYC)."]}